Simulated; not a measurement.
{"formula": "Sr5Mn5O13", "space_group": "P4/m", "property": "magnetic ground state among collinear orders", "method": {"name": "r²SCAN+U (U = 1.7 eV on Mn)", "program": "dft", "known_error": "On oxides and halides with a U in our tests, it told rightly whether a magnet has a net moment or is an antiferromagnet in 158 of 184, missed measured ordered moments by 0.3 μB on average, and gave an order to 10 of 11 that really have none. Its competing phases and elements may have used one too. Put on one zero, their energies agreed within 0.13 meV per atom in nine of ten, but about one magnetic run in fifty ended in another state."}, "notes": ["The moments are spins alone, and a site's is that within a sphere whose radius is about 0.4 of its atom's shortest bond.", "A label such as Mn1 counts that element's sites, in the structure's order.", "In our tests on oxides, the gap in r²SCAN with a U missed measured ones by 0.5 eV on average, and was about as often too wide as too narrow."], "caution": "Some of these results are doubtful; see the notes after them.", "structure": {"cell": {"a": 8.622, "c": 3.812}, "sites": [["Sr", "1a", 0, 0, 0], ["Sr", "4j", 0.2177, 0.3846, 0], ["Mn", "1d", 0.5, 0.5, 0.5], ["Mn", "4k", 0.0985, 0.6942, 0.5], ["O", "1c", 0.5, 0.5, 0], ["O", "4j", 0.0877, 0.6677, 0], ["O", "4k", 0.0981, 0.2136, 0.5], ["O", "4k", 0.2901, 0.5728, 0.5]], "relaxed_in": "r²SCAN+U (U = 1.7 eV on Mn)", "starting_structure": "a measured one from the Crystallography Open Database"}, "values": {"magnetic_order": "antiferromagnetic", "kind_of_order_is_decided_in_this_method": true, "net_moment_μB_per_formula_unit": 0.0, "site_moments_μB": {"Mn1": [2.57, -2.57], "Mn2": [3.19, -3.19], "O3": [0.04, -0.04]}, "list_of_orders": [{"order": "the ground state's order (spins opposed in all of the Mn1–Mn1 pairs at 3.82 Å, all of the bridged Mn2–Mn2 pairs at 3.82 Å, all of the other Mn2–Mn2 pairs at 3.82 Å and half of the Mn1–Mn2 pairs at 3.86 Å)", "energy_meV_per_magnetic_atom": -13.5}, {"order": "spins opposed in all of the Mn1–Mn1 pairs at 3.82 Å, all of the bridged Mn2–Mn2 pairs at 3.82 Å, none of the other Mn2–Mn2 pairs at 3.82 Å and none of the Mn1–Mn2 pairs at 3.86 Å", "energy_meV_per_magnetic_atom": -11.5}, {"order": "spins opposed in all of the Mn1–Mn1 pairs at 3.82 Å, all of the bridged Mn2–Mn2 pairs at 3.82 Å, none of the other Mn2–Mn2 pairs at 3.82 Å and all of the Mn1–Mn2 pairs at 3.86 Å", "energy_meV_per_magnetic_atom": -1.1}, {"order": "parallel spins", "energy_meV_per_magnetic_atom": 0}, {"order": "spins opposed in all of the Mn1–Mn1 pairs at 3.82 Å, all of the bridged Mn2–Mn2 pairs at 3.82 Å, all of the other Mn2–Mn2 pairs at 3.82 Å and all of the Mn1–Mn2 pairs at 3.86 Å", "energy_meV_per_magnetic_atom": 55}]}, "ground_state": {"method": "r²SCAN+U", "program": "dft", "energy_above_hull_meV_per_atom": 4}, "notes_on_the_results": {"notes": ["By their coarse meshes of k-points, the list's energies can be several meV off.", "Spins are opposed in all of the Mn2–Mn2 pairs at 3.76 Å and in all of the Mn1–Mn1 pairs at 3.81 Å. The pairs that O bridges at over 140° are Mn–O–Mn at 3.81 Å (165 to 180°), all opposed; Mn–O–Mn at 3.85 Å (167°), half opposed; and Mn–O–Mn at 3.92 Å (176°), all parallel.", "This is the lowest state found from 13 collinear starts. The list's distances and energies, per Mn, are from rougher runs with fewer k-points, on the structure relaxed from parallel spins. With the two compared states relaxed and with the full k-points, this state lies 24 meV per Mn below parallel spins. The list leaves out further states, from +6.1 up. In the list, the state at 0 is a metal.", "The electrons with a U may settle in several states, and this is the lowest that a search found in this cell."]}}